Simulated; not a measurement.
{"formula": "SrBi2Ta2O9", "space_group": "Cmc2_1", "property": "effective masses", "method": {"name": "r²SCAN without spin–orbit coupling or phonons, as the bare bands' conductivity masses, averaged over each edge's carriers at 300 K", "program": "The DFT code and BoltzTraP2 26.3.1"}, "notes": ["A carrier's mass is the harmonic mean over directions.", "The distance to the next band is the least at one k-point, among the states within 0.1 eV of the edge.", "Values are capped at 50 mₑ. A heavier mass is only rough, and the interpolation's noise can make it far too light.", "Coordinates of k are in the reciprocal axes of the conventional cell."], "caution": "Some of these results are doubtful; see the notes after them.", "structure": {"cell": {"a": 25.135, "b": 5.552, "c": 5.558}, "sites": [["Sr", "4a", 0, 0.2479, 0], ["Bi", "8b", 0.1999, 0.2819, 0.0868], ["Ta", "8b", 0.0833, 0.2521, 0.497], ["O", "4a", 0, 0.2068, 0.4828], ["O", "8b", 0.0675, 0.491, 0.7453], ["O", "8b", 0.0836, 0.0133, 0.2252], ["O", "8b", 0.1567, 0.3169, 0.4772], ["O", "8b", 0.2502, 0.0203, 0.2955]], "relaxed_in": "r²SCAN", "starting_structure": "a measured one from the Crystallography Open Database"}, "values": {"electron_mass_mₑ": 0.56, "electron_masses_by_direction_mₑ": {"along c": 0.36, "along b": 0.39, "along a": "over 50"}, "electron_density_of_states_mass_mₑ": 1.2, "effective_density_of_conduction_states_at_300_K_per_cm3": 3.3e+19, "conduction_bottom_at": "Γ", "distance_to_the_next_conduction_band_eV": 0.07, "hole_mass_mₑ": 3.9, "hole_masses_by_direction_mₑ": {"along b": 2.9, "along c": 3.5, "along a": 6.9}, "hole_density_of_states_mass_mₑ": 9.1, "effective_density_of_valence_states_at_300_K_per_cm3": 6.9e+20, "valence_top_at": "zone-boundary point k = (0.5, 0.5, 0.5)", "distance_to_the_next_valence_band_eV": 0.0}, "ground_state": {"method": "r²SCAN", "program": "dft", "energy_above_hull_meV_per_atom": 0, "magnetic_order": "none"}, "notes_on_the_results": {"notes": ["The conduction band comes within 0.02 eV of its bottom at the zone-boundary point k = (1, 0, 0) too.", "Electrons, whose edge lies at Γ: 0.36 mₑ along c, 0.39 along b and 3500 along a, with a harmonic mean of 0.56. Their band comes within 0.02 eV of that edge at the zone-boundary point k = (1, 0, 0), where the gap counts as direct. Their density-of-states mass, with all bands and valleys, is 1.19 mₑ. At the edge's own wavevector, the next band lies 0.07 eV higher. Among the states within 0.1 eV of the edge, that vertical distance is no smaller.", "The valence band comes within 0.02 eV of its top at the zone-boundary point k = (1, 0, 0) too.", "Two bands meet at the valence top.", "The remaining notes are on the crystal's structure and ground state.", "Without spin–orbit coupling, a wide gap in r²SCAN of an oxide of Bi is typically within about 10% of the measured edge of absorption."], "on_the_method": {"known_error": "We have no test on bands as narrow as its holes', whose masses depend strongly on the functional, and whose real carriers often hop as small polarons, while in our tests the electrons' masses of 12 semiconductors were 8% off HSE06's."}}, "run_times": {"this_property": ["r²SCAN single point with band energies, 6 runs (28 atoms, 36 k-points): from 20 s (bands at 43 k-points) to 3.5 min (bands at 320 k-points) on 16 vCPUs, summing to 10 min.", "r²SCAN single point with band energies (28 atoms, 36 k-points, bands at 1 k-point): 24 s on 4 vCPUs (Intel Xeon).", "BoltzTraP2, band interpolation and Boltzmann transport (28 atoms, 9 bands, 614 irreducible k-points): 15 s on 4 vCPUs (Intel Xeon).", "Together these used 2.8 vCPU-hours."]}}